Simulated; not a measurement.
{"material": "amorphous La₀.₈Si₀.₂O₀.₉₇N₀.₄₂ on Si", "family": "amorphous insulators on silicon, germanium and other cubic channels", "design": {"channel": "Si", "host": "La", "guest": "Si", "share": 0.2, "nitrogen": 0.3}, "what": "one cell of amorphous La₀.₈Si₀.₂O₀.₉₇N₀.₄₂", "formula": "La33N17O40Si8", "method": "Quenched from the melt with the learned potential PET-MAD, which also gave the vibrations, and relaxed with its cell in r²SCAN (our DFT code). The gap with vibrations is from one snapshot, so its difference from the gap at rest is noisy. A gap is at Γ. It passes over one filled level for every 20 anions, and up to as many empty ones that are spread over fewer than ten atoms. The optical permittivity is from r²SCAN in VASP.", "check_against_measurements": {"summary": "This method failed its check, against internal photoemission from one group on 12 channels and photoemission from seven groups on silicon. Between channels, a change in the insulator's conduction edge over the channel's valence edge was 0.68 eV off (root mean square), where 0.5 was allowed and predicting no change gives 0.70. A change of insulator was 0.69 eV off for electrons, against 0.64, and 0.87 for holes, against 0.92. Without silica, both were about twice as far off as predicting no change. Against internal photoemission, the conduction edges of insulators other than silica lay 0.5 eV too low on silicon, on average, and 0.5 eV too high on germanium. Barriers for holes were 0.7 eV too high on average, and Al₂O₃'s and HfO₂'s on silicon 0.9 to 2.3 eV too high. Nine of the alloy channels weren't compared, SiGe among them. The channel's gap, which the barrier for electrons subtracts, is unchecked, as are the density, the permittivity and the bonds.", "properties": {}}, "caveats": ["By our own rule, a cell is partly crystallised if its cations' strongest Bragg peak is over half a perfect crystal's. Glassy ones have 0.15 to 0.4 of it, and some lie between.", "The hybrid's gaps of these glasses can miss those of real films by about 2 eV either way. Silica's is 9.9 eV against a measured 8.9 (Afanas'ev and Stesmans, 2000)."], "quench_ps": 13.8, "partly_crystallised": false, "density_g_cm3": 5.569, "optical_permittivity_zz": 4.702, "gap_ev": {"r2scan": 2.363, "hse06": 3.078, "dielectric_dependent_pbe0": 3.539, "dielectric_dependent_pbe0_with_vibrations": 3.157}, "cations": {"La": {"anions_around": 6.03, "median_bond_angstrom": 2.52}, "Si": {"anions_around": 4.0, "median_bond_angstrom": 1.662}}, "largest_force_left_ev_angstrom": 0.243, "structure_from_learned_potential": {"lattice_angstrom": [[11.986, 0.0, 0.0], [0.0, 11.986, 0.0], [0.0, 0.0, 11.986]], "sites_fractional": [["N", 0.0778, 0.8436, 0.4016], ["La", 0.7631, 0.1109, 0.6451], ["La", 0.9836, 0.0232, 0.4079], ["La", 0.6084, 0.8567, 0.1061], ["N", 0.0805, 0.8738, 0.7468], ["O", 0.0429, 0.1925, 0.3244], ["Si", 0.9675, 0.9503, 0.7232], ["La", 0.0347, 0.5044, 0.6243], ["La", 0.8066, 0.4052, 0.8202], ["La", 0.4971, 0.6904, 0.5829], ["O", 0.7832, 0.8017, 0.8704], ["N", 0.8337, 0.808, 0.431], ["La", 0.3414, 0.9875, 0.3692], ["La", 0.6689, 0.9158, 0.4248], ["N", 0.7938, 0.0854, 0.4562], ["O", 0.9108, 0.4593, 0.9806], ["O", 0.0068, 0.2923, 0.6091], ["O", 0.7778, 0.537, 0.1562], ["La", 0.4296, 0.7071, 0.3026], ["O", 0.1181, 0.4182, 0.0375], ["La", 0.1694, 0.1629, 0.1659], ["La", 0.8314, 0.6616, 0.0102], ["O", 0.9746, 0.6717, 0.3111], ["O", 0.2346, 0.3972, 0.6264], ["N", 0.7898, 0.9767, 0.0262], ["Si", 0.8292, 0.9341, 0.1574], ["O", 0.9492, 0.9697, 0.2065], ["O", 0.5406, 0.0786, 0.3867], ["N", 0.3669, 0.4782, 0.9781], ["La", 0.7429, 0.4243, 0.5216], ["Si", 0.5196, 0.1703, 0.487], ["O", 0.6205, 0.8437, 0.6087], ["La", 0.5157, 0.9341, 0.763], ["O", 0.3203, 0.9852, 0.7542], ["N", 0.6669, 0.6032, 0.505], ["O", 0.5368, 0.1153, 0.6124], ["La", 0.1905, 0.842, 0.573], ["O", 0.9206, 0.2322, 0.8072], ["O", 0.4557, 0.7573, 0.7689], ["N", 0.2973, 0.1131, 0.0148], ["Si", 0.7923, 0.9355, 0.8904], ["La", 0.7238, 0.1899, 0.316], ["O", 0.2194, 0.619, 0.6334], ["Si", 0.3081, 0.5131, 0.616], ["N", 0.4193, 0.5109, 0.7017], ["La", 0.3064, 0.1391, 0.6537], ["O", 0.0525, 0.1301, 0.0169], ["O", 0.0847, 0.5058, 0.8364], ["La", 0.2739, 0.4885, 0.1422], ["O", 0.2042, 0.0309, 0.5149], ["O", 0.9922, 0.0798, 0.6673], ["La", 0.5331, 0.3444, 0.7171], ["N", 0.4003, 0.2418, 0.8069], ["O", 0.443, 0.8791, 0.2143], ["O", 0.8183, 0.7958, 0.1513], ["O", 0.7214, 0.2982, 0.6818], ["N", 0.6249, 0.4397, 0.8881], ["N", 0.5898, 0.2906, 0.4621], ["La", 0.1551, 0.0305, 0.8847], ["N", 0.0354, 0.6443, 0.0067], ["N", 0.3698, 0.8063, 0.4601], ["N", 0.067, 0.4543, 0.4134], ["O", 0.1684, 0.8539, 0.9847], ["O", 0.9173, 0.9871, 0.8492], ["La", 0.7608, 0.6518, 0.3235], ["La", 0.4636, 0.1685, 0.9692], ["La", 0.088, 0.8159, 0.1908], ["La", 0.2545, 0.3739, 0.8531], ["N", 0.9968, 0.679, 0.5437], ["La", 0.3309, 0.9223, 0.0669], ["Si", 0.0388, 0.5071, 0.9685], ["O", 0.5033, 0.9703, 0.971], ["La", 0.8022, 0.7251, 0.6247], ["O", 0.8636, 0.9155, 0.648], ["La", 0.1481, 0.2923, 0.4446], ["O", 0.7251, 0.9822, 0.2331], ["La", 0.1591, 0.6164, 0.4043], ["Si", 0.9659, 0.7565, 0.4268], ["O", 0.2433, 0.67, 0.2268], ["La", 0.8782, 0.1614, 0.9966], ["N", 0.2156, 0.9808, 0.2181], ["O", 0.8449, 0.5252, 0.6791], ["O", 0.2753, 0.3267, 0.2731], ["O", 0.3829, 0.2009, 0.4754], ["O", 0.6167, 0.7664, 0.2908], ["O", 0.6058, 0.6668, 0.0365], ["La", 0.1396, 0.7198, 0.8571], ["O", 0.1416, 0.2041, 0.7679], ["O", 0.7962, 0.3817, 0.3469], ["O", 0.4668, 0.5022, 0.2313], ["La", 0.9243, 0.4107, 0.2218], ["La", 0.4315, 0.3846, 0.3786], ["La", 0.4863, 0.5984, 0.8752], ["O", 0.7025, 0.0092, 0.8175], ["Si", 0.0166, 0.2092, 0.7139], ["O", 0.3487, 0.5308, 0.482], ["O", 0.8303, 0.2582, 0.152], ["La", 0.604, 0.4813, 0.0885]]}, "structure_after_r2scan": {"lattice_angstrom": [[11.752, 0.129, 0.165], [0.129, 11.372, -0.12], [0.165, -0.12, 12.694]], "sites_fractional": [["N", 0.0921, 0.8248, 0.3831], ["La", 0.778, 0.0765, 0.6273], ["La", 0.9855, 0.0155, 0.3952], ["La", 0.6181, 0.8588, 0.098], ["N", 0.1282, 0.8881, 0.7499], ["O", 0.0655, 0.203, 0.3704], ["Si", 0.9943, 0.9395, 0.7467], ["La", 0.0307, 0.5081, 0.6354], ["La", 0.7825, 0.3785, 0.7916], ["La", 0.4802, 0.7152, 0.5853], ["O", 0.7452, 0.8586, 0.9277], ["N", 0.847, 0.7975, 0.412], ["La", 0.2959, 0.949, 0.3688], ["La", 0.6748, 0.9103, 0.4004], ["N", 0.7953, 0.0803, 0.4437], ["O", 0.9017, 0.4763, 0.9296], ["O", 0.0156, 0.2984, 0.6749], ["O", 0.7911, 0.5419, 0.134], ["La", 0.4489, 0.6974, 0.2824], ["O", 0.1118, 0.4027, 0.9909], ["La", 0.1921, 0.1942, 0.2044], ["La", 0.8352, 0.6729, 0.0035], ["O", 0.9905, 0.6242, 0.3231], ["O", 0.2629, 0.3807, 0.6577], ["N", 0.8392, 0.0538, 0.0326], ["Si", 0.8432, 0.9755, 0.1478], ["O", 0.9563, 0.9966, 0.2142], ["O", 0.501, 0.0339, 0.3983], ["N", 0.3228, 0.556, 0.9224], ["La", 0.6802, 0.4423, 0.5252], ["Si", 0.4518, 0.1593, 0.4439], ["O", 0.6621, 0.9144, 0.6027], ["La", 0.5866, 0.9015, 0.7947], ["O", 0.404, 0.8746, 0.7172], ["N", 0.6456, 0.6368, 0.4808], ["O", 0.3937, 0.1487, 0.5636], ["La", 0.1611, 0.8098, 0.5754], ["O", 0.9253, 0.2282, 0.8624], ["O", 0.6167, 0.7141, 0.7385], ["N", 0.2985, 0.1537, 0.0382], ["Si", 0.8089, 0.9851, 0.9165], ["La", 0.7068, 0.2065, 0.3214], ["O", 0.2428, 0.6138, 0.6258], ["Si", 0.3281, 0.4971, 0.611], ["N", 0.4596, 0.5076, 0.6628], ["La", 0.2932, 0.0391, 0.709], ["O", 0.0204, 0.2158, 0.1136], ["O", 0.0924, 0.5256, 0.8204], ["La", 0.2487, 0.5242, 0.1003], ["O", 0.18, 0.0234, 0.5305], ["O", 0.9802, 0.0795, 0.7037], ["La", 0.4938, 0.2886, 0.6686], ["N", 0.4059, 0.1909, 0.8005], ["O", 0.4434, 0.8698, 0.1987], ["O", 0.8501, 0.8305, 0.1247], ["O", 0.6948, 0.2736, 0.6592], ["N", 0.6165, 0.4015, 0.9013], ["N", 0.5421, 0.2746, 0.4343], ["La", 0.0772, 0.0722, 0.9832], ["N", 0.0524, 0.64, 0.009], ["N", 0.3522, 0.7595, 0.4392], ["N", 0.0893, 0.427, 0.4729], ["O", 0.1584, 0.8791, 0.0013], ["O", 0.9407, 0.9503, 0.8686], ["La", 0.7761, 0.6248, 0.3092], ["La", 0.4857, 0.1802, 0.9585], ["La", 0.0798, 0.8094, 0.1797], ["La", 0.2499, 0.3658, 0.8502], ["N", 0.0088, 0.6792, 0.5363], ["La", 0.3285, 0.9461, 0.0709], ["Si", 0.0371, 0.5104, 0.9415], ["O", 0.5103, 0.975, 0.9712], ["La", 0.7891, 0.7269, 0.6031], ["O", 0.9012, 0.8835, 0.6705], ["La", 0.1747, 0.2462, 0.5186], ["O", 0.7245, 0.0038, 0.2176], ["La", 0.1929, 0.603, 0.3958], ["Si", 0.9792, 0.7372, 0.4164], ["O", 0.2419, 0.6812, 0.2158], ["La", 0.8615, 0.2837, 0.0465], ["N", 0.2036, 0.989, 0.2145], ["O", 0.8165, 0.5146, 0.6541], ["O", 0.2173, 0.4115, 0.2604], ["O", 0.3355, 0.19, 0.3714], ["O", 0.6379, 0.752, 0.2573], ["O", 0.615, 0.6666, 0.0099], ["La", 0.1813, 0.7195, 0.8748], ["O", 0.1405, 0.1752, 0.8141], ["O", 0.7907, 0.4003, 0.3739], ["O", 0.4461, 0.5013, 0.1884], ["La", 0.9945, 0.3912, 0.3323], ["La", 0.4047, 0.3826, 0.3295], ["La", 0.5143, 0.577, 0.8499], ["O", 0.7345, 0.0552, 0.8295], ["Si", 0.0157, 0.2023, 0.7652], ["O", 0.3416, 0.4761, 0.4802], ["O", 0.6952, 0.2888, 0.149], ["La", 0.6156, 0.4718, 0.0841]]}, "run_times": ["r²SCAN and HSE06 on the channel's crystal in our DFT code (8 atoms): 26 s on 16 vCPUs (Intel Xeon).", "melt, quench and vibrations of the glass with PET-MAD, 6 runs (98 atoms): 1,778 to 2,466 s each on 4 vCPUs (AMD EPYC).", "r²SCAN relaxation of the glass in our DFT code, 6 runs (98 atoms): 191 to 949 s each on 16 vCPUs (AMD EPYC, Intel Xeon).", "levels of the glass in our DFT code, once with HSE06 and twice with dielectric-dependent PBE0, 6 runs (98 atoms): 305 to 619 s each on 16 vCPUs (AMD EPYC, Intel Xeon).", "melt and quench of the insulator on the channel with PET-MAD, 10 runs (212 atoms): 501 to 1,401 s each on 16 vCPUs (AMD EPYC, Intel Xeon).", "r²SCAN relaxation of the stack in our DFT code, 10 runs (212 atoms): 204 to 372 s each on 16 vCPUs (AMD EPYC, Intel Xeon)."]}